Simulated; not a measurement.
{"formula": "SrCuAs2O7", "space_group": "P2_1/c", "property": "band gap and magnetic moments under pressure", "method": {"name": "r²SCAN, from cells of slightly less and more volume with the shape and atoms relaxed, at 0 K", "program": "dft", "known_error": "In our tests of r²SCAN on nine mostly stiff crystals without moments, the gap's dE/d ln V was on average 1.0 eV from the measured one and its dE/dP 7 meV per GPa, though a soft crystal's error per GPa can be many times that, and those tests say nothing of a magnet's slopes."}, "notes": ["The remaining notes are on the crystal's structure and ground state.", "r²SCAN can choose the wrong magnetic order, or give one to a crystal that really has none."], "caution": "Some of these results are doubtful; see the notes after them.", "structure": {"cell": {"a": 5.603, "b": 8.278, "c": 13.851, "beta": 111.9}, "sites": [["Sr", "4e", 0.0055, 0.1608, 0.216], ["Cu", "4e", 0.3228, 0.6392, 0.6188], ["As", "4e", 0.3311, 0.1864, 0.0059], ["As", "4e", 0.4045, 0.0296, 0.6571], ["O", "4e", 0.0977, 0.1619, 0.8909], ["O", "4e", 0.1589, 0.0512, 0.6951], ["O", "4e", 0.2778, 0.0955, 0.1056], ["O", "4e", 0.3144, 0.1057, 0.5311], ["O", "4e", 0.3274, 0.627, 0.7655], ["O", "4e", 0.3604, 0.6508, 0.4819], ["O", "4e", 0.4961, 0.1599, 0.3472]], "relaxed_in": "r²SCAN", "starting_structure": "a calculated one from the Materials Project"}, "values": {"gap_slope_with_pressure_meV_per_GPa": -4.5, "gap_slope_with_log_volume_eV": 0.28, "least_direct_gap_slope_with_log_volume_eV": 0.28, "log_moment_slope_with_log_volume": -0.01, "hydrostatic_bulk_modulus_GPa": 62.7}, "ground_state": {"method": "r²SCAN", "program": "dft", "energy_above_hull_meV_per_atom": 0, "band_gap_eV": 1.8, "magnetic_order": "antiferromagnetic"}, "notes_on_the_results": {"notes": ["With 2% less and more volume (steps of 0.02 in ln V), and the shape and atoms relaxed, in the same magnetic order, the pressure changes by +1.33 and −1.18 GPa, which is a bulk modulus of 62.7 GPa. Each 1% of volume changes a by 0.38%, b by 0.27% and c by 0.28%, and the angles too.", "The r²SCAN gap changes by −5 meV when squeezed and by +6 meV when stretched, so dE/d ln V is 0.28 eV and dE/dP is −4.5 meV per GPa.", "The gap stays direct, so the least direct gap has nearly the same slope.", "The integral of the spin density's size, which is 0.10 μB per atom, changes by +0.02% when squeezed and by −0.02% when stretched, so d ln m/d ln V is −0.01.", "A slope of under 1 eV in the volume is within the method's error, so even its sign is unsure.", "The remaining notes are on the crystal's structure and ground state.", "Without a U, the gap in r²SCAN of a compound with moments on an open d shell can be several times too narrow."]}, "run_times": {"this_property": ["r²SCAN relaxation in a fixed cell, 7 runs (44 atoms, 72 k-points, spin-polarised): from 1.7 min (5 steps) to 4.0 min (6 steps) on 16 vCPUs (AMD EPYC), summing to 22 min.", "r²SCAN single point with band energies, 3 runs (44 atoms, 72 k-points, spin-polarised): from 97 s (bands at 33 k-points) to 1.9 min (bands at 37 k-points) on 16 vCPUs (AMD EPYC), summing to 5.1 min.", "Together these used 7.3 vCPU-hours."]}}